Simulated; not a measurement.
{"formula": "HoAl3", "space_group": "Pm-3m", "property": "surface energy and work function", "of": {"face": "(1 1 0)", "termination": "half a plane of Al, with HoAl at 1.49 Å beneath it as cut"}, "method": {"name": "r²SCAN on a slab", "program": "our DFT code", "known_error": "In our r²SCAN tests, work functions were 0.2 eV too low on average and up to 0.7 (37 faces of 16 crystals), and five elements' mean surface energies within 21% of measurement; compounds' are untested."}, "notes": ["The surface stress is rough: in our test on one face of a metal, it went from 0.8 to 1.9 N/m with the mesh and the thickness.", "The cut leaves half of one plane on each side, and a face that ends in a whole plane can have very different values.", "The cut breaks 23.8 Al–Al (2.98 Å) and 23.8 Ho–Al (2.98 Å) bonds per nm², for the two new faces together.", "The slab is bare and stoichiometric. A learned potential (PET-OMat) chose its cut and starting positions, from which r²SCAN relaxed it. A reconstruction may have been missed, and no other thickness was tried.", "The remaining notes are on the crystal's structure and ground state.", "A real form can lie above another if it is made at high pressure or temperature. DFT can also misrank two forms, as r²SCAN puts rutile above anatase, and hcp Co above bcc.", "Ho is calculated as trivalent, with its 4f electrons held in the core, so their moment and levels are left out. Its PAW file is pslibrary's, regenerated with an added f projector that was set by agreement with VASP."], "values": {"surface_energy_J_per_m2": 1.49, "work_function_eV": 3.9, "tensile_surface_stress_averaged_over_directions_N_per_m": 0.2, "outer_atoms_move_out_from_slab_middle_A": {"Al": -0.22}}, "structure": {"cell": {"a": 4.219}, "sites": [["Ho", "1a", 0, 0, 0], ["Al", "3c", 0, 0.5, 0.5]], "relaxed_in": "r²SCAN", "starting_structure": "a calculated one from the Materials Project", "slab": {"atoms": 40, "thickness_A": 14.9, "surface_cell": {"a": 5.97, "b": 8.44, "gamma": 90.0}}}, "ground_state": {"method": "r²SCAN", "program": "our DFT code", "energy_above_hull_meV_per_atom": 7, "magnetic_order_without_4f_moments": "none"}, "notes_on_the_results": {"notes": ["Another cut of this face gives 1.5 J/m², as the mean of its two sides.", "The remaining notes are on the crystal's structure and ground state.", "The crystal lies 7 meV per atom above another structure of this formula, one from the Materials Project in space group R-3m."]}, "run_times": {"this_property": ["The learned potential PET-OMat, first guess at the structure, which DFT may not use (4 atoms): 8 s on 4 vCPUs (AMD EPYC).", "The learned potential PET-OMat, screening and relaxations of candidate slabs, 3 runs (at most 112 atoms): from 41 s (1 face) to 2.2 min (8 faces) on 16 vCPUs (AMD EPYC), summing to 3.6 min.", "Our DFT code, r²SCAN relaxation in a fixed cell (24 atoms, 49 k-points, cell with vacuum, 5 steps): 9 s on 16 vCPUs (AMD EPYC).", "Our DFT code, r²SCAN single point, 2 runs: 12 s (4 atoms, 2,700 k-points) and 53 s (24 atoms, 100 k-points, cell with vacuum) on 4 vCPUs.", "Our DFT code, r²SCAN relaxation in a fixed cell, 3 runs (cell with vacuum): from 12 s (16 atoms, 81 k-points, 4 steps) to 33 s (40 atoms, 35 k-points, 5 steps) on 16 vCPUs (AMD EPYC), summing to 66 s.", "Our DFT code, r²SCAN single point, 4 runs: from 12 s (4 atoms, 2,704 k-points) to 37 s (8 atoms, 1,540 k-points) on 4 vCPUs (AMD EPYC), summing to 1.9 min.", "Our DFT code, r²SCAN single point, 2 runs (cell with vacuum): 23 s (20 atoms, 130 k-points) and 29 s (40 atoms, 70 k-points) on 16 vCPUs (AMD EPYC).", "Together these used 1.7 vCPU-hours.", "These runs were for 4 cuts of its faces together."]}}